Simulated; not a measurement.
{"formula": "MnSnO4", "space_group": "I4_1md", "property": "a calculation that gave no result", "of": {"calculation": "magnetocrystalline anisotropy", "settings": {"functional": "r2SCAN", "self-consistent": false}}, "method": {"name": "magnetocrystalline anisotropy, for the crystal as relaxed in r²SCAN+U (U = 1.7 eV on Mn)", "program": "dft"}, "notes": ["The remaining notes are on the crystal's structure and ground state.", "In our tests on oxides, the gap in r²SCAN with a U missed measured ones by 0.5 eV on average, and was about as often too wide as too narrow.", "r²SCAN+U can choose the wrong magnetic order, or give one to a crystal that really has none."], "structure": {"cell": {"a": 6.478, "c": 6.119}, "sites": [["Mn", "4a", 0, 0, 0], ["Sn", "4a", 0, 0, 0.4963], ["O", "8b", 0, 0.303, 0.0107], ["O", "8b", 0, 0.3102, 0.4804]], "relaxed_in": "r²SCAN+U (U = 1.7 eV on Mn)", "starting_structure": "a calculated one from the Alexandria database"}, "ground_state": {"method": "r²SCAN+U", "program": "dft", "energy_above_hull_meV_per_atom": 65, "magnetic_order": "antiferromagnetic"}, "notes_on_the_results": {"notes": ["The anisotropy is not settled, since the spins' response to spin–orbit coupling comes out unstable. An unstable response may be the method's fault, or the calculated collinear order may be no minimum.", "The remaining notes are on the crystal's structure and ground state.", "The crystal lies 65 meV per atom above another structure of this formula, one from our own calculations in space group Pbcn."]}, "run_times": {"this_calculation": ["r²SCAN single point with force-theorem magnetic anisotropy, stopped by an error, 3 runs (24 atoms, 32 k-points, spin-polarised): 52 to 89 s each on 16 vCPUs (AMD EPYC), summing to 3.3 min."]}}